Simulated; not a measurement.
{"series": "On fluorinated bixbyite In₂O₃(111), with 3.4 F per nm², one In atom takes one Me₂amd after another", "what_changes": "their number", "about": "These values are gathered from the members' own records, and the series may have further members that aren't given here. A pair of members is compared in the methods that have both. The methods disagree on it if two put it in opposite orders, each by more than any stated margin, and it's otherwise too close to tell if one is within that margin. Signs are counted likewise. A percentage is null where the mean size is within the margin. Agreement between methods doesn't show that they're right.", "quantities": [{"quantity": "the energy to take up the last ligand from its acid, in eV", "methods_and_checks": ["A model of a step in thermal atomic layer etching. Materials and reagents are varied systematically, so this pair needn't be a known or workable etch. Each value is the energy of its equation's right side less the left, so a large positive one is a very unfavourable step. What isn't in square brackets is a gas. Each gas is the one written molecule, though some would condense or form dimers, as those of Al and Ga do strongly. Plane-wave PAW DFT, with no zero-point terms. Learned potentials proposed the structures, r²SCAN+rVV10 converged them, and any other method is a single point on those. RPBE has no dispersion term, so can put a state that dispersion binds, as it does a large adsorbed molecule, far too high. This sort missed our check against the temperatures at which chlorosilanes and TiCl₄ begin to etch fluoride powders, which tests only an order. Over 17 cases, the energy of an atom's whole removal from one flat face in r²SCAN+rVV10 put 28 of 38 like pairs (74%) in the measured order, where the mark was 75% and chance gives 50%. Those cases rest on seven slabs, and no other ligand or sort of surface was tested. With two or more ligands on the atom, one search alone can miss a far lower form. "], "members": [{"member": "1", "note": "[surface] + H(Me₂amd) → [In with 1 Me₂amd] + HF. Me₂amd is N,N'-dimethylacetamidinate. By a learned potential, the surface with 1 Me₂amd on its In atom and 1 F fewer is metastable by about 0.5 eV.", "r²SCAN+rVV10": 0.1, "HSE06-D3(BJ)": -0.02, "rev-vdW-DF2": 0.19, "RPBE": 1.24, "ωB97M-V": 0.0}, {"member": "2", "note": "[In with 1 Me₂amd] + H(Me₂amd) → [In with 2 Me₂amd] + HF. With 2 Me₂amd, 1 of the surface's own F has gone to a new site, and that state's energy includes this, on which the methods can differ much. Me₂amd is N,N'-dimethylacetamidinate. By a learned potential, the surface with 2 Me₂amd on its In atom and 2 F fewer is metastable by about 1.2 eV.", "r²SCAN+rVV10": 0.57, "HSE06-D3(BJ)": 0.28, "rev-vdW-DF2": 0.66, "RPBE": 1.99, "ωB97M-V": 0.42}, {"member": "3", "note": "[In with 2 Me₂amd] + H(Me₂amd) → [In with 3 Me₂amd] + HF. With 2 Me₂amd, 1 of the surface's own F has gone to a new site, and that state's energy includes this, on which the methods can differ much. With 3 Me₂amd, the In atom has moved 6.2 Å from its site, and is already partly removed. Me₂amd is N,N'-dimethylacetamidinate. By a learned potential, the surface with 3 Me₂amd on its In atom and 3 F fewer is metastable by about 2.4 eV.", "r²SCAN+rVV10": 1.8, "HSE06-D3(BJ)": 1.71, "rev-vdW-DF2": 1.46, "RPBE": 2.03, "ωB97M-V": 1.83}], "agreement": {"margin": 0.03, "all methods but RPBE": {"on_each_member's_sign": {"agree": 2, "disagree": 0, "too_close_to_tell": 1}, "on_each_pair's_order": {"agree": 3, "disagree": 0}}, "all methods": {"on_each_member's_sign": {"agree": 2, "disagree": 0, "too_close_to_tell": 1}, "on_each_pair's_order": {"agree": 3, "disagree": 0}}, "HSE06-D3(BJ) against r²SCAN+rVV10": {"on_each_member's_sign": {"agree": 2, "disagree": 0, "too_close_to_tell": 1}, "on_each_pair's_order": {"agree": 3, "disagree": 0}, "mean_difference": -0.167, "mean_absolute_difference_as_percent_of_the_mean_size": 20.2, "mean_absolute_difference_in_changes_between_members_as_percent_of_their_mean_size": 11.8}, "rev-vdW-DF2 against r²SCAN+rVV10": {"on_each_member's_sign": {"agree": 3, "disagree": 0}, "on_each_pair's_order": {"agree": 3, "disagree": 0}, "mean_difference": -0.0533, "mean_absolute_difference_as_percent_of_the_mean_size": 21.1, "mean_absolute_difference_in_changes_between_members_as_percent_of_their_mean_size": 25.3}, "ωB97M-V against r²SCAN+rVV10": {"on_each_member's_sign": {"agree": 2, "disagree": 0, "too_close_to_tell": 1}, "on_each_pair's_order": {"agree": 3, "disagree": 0}, "mean_difference": -0.0733, "mean_absolute_difference_as_percent_of_the_mean_size": 11.3, "mean_absolute_difference_in_changes_between_members_as_percent_of_their_mean_size": 10.6}, "RPBE against r²SCAN+rVV10": {"on_each_member's_sign": {"agree": 3, "disagree": 0}, "on_each_pair's_order": {"agree": 3, "disagree": 0}, "mean_difference": 0.93, "mean_absolute_difference_as_percent_of_the_mean_size": 113.0, "mean_absolute_difference_in_changes_between_members_as_percent_of_their_mean_size": 70.0}}}, {"quantity": "the energy for the atom to leave with its ligands, in eV", "methods_and_checks": ["A model of a step in thermal atomic layer etching. Materials and reagents are varied systematically, so this pair needn't be a known or workable etch. Each value is the energy of its equation's right side less the left, so a large positive one is a very unfavourable step. What isn't in square brackets is a gas. Each gas is the one written molecule, though some would condense or form dimers, as those of Al and Ga do strongly. Plane-wave PAW DFT, with no zero-point terms. Learned potentials proposed the structures, r²SCAN+rVV10 converged them, and any other method is a single point on those. RPBE has no dispersion term, so can put a state that dispersion binds, as it does a large adsorbed molecule, far too high. This sort missed our check against the temperatures at which chlorosilanes and TiCl₄ begin to etch fluoride powders, which tests only an order. Over 17 cases, the energy of an atom's whole removal from one flat face in r²SCAN+rVV10 put 28 of 38 like pairs (74%) in the measured order, where the mark was 75% and chance gives 50%. Those cases rest on seven slabs, and no other ligand or sort of surface was tested. With two or more ligands on the atom, one search alone can miss a far lower form. "], "members": [{"member": "1", "note": "[In with 1 Me₂amd] → [vacancy] + InF₂(Me₂amd). By a learned potential, the surface with 1 Me₂amd on its In atom and 1 F fewer is metastable by about 0.5 eV.", "r²SCAN+rVV10": 5.78, "HSE06-D3(BJ)": 5.38, "rev-vdW-DF2": 4.65, "RPBE": 2.13, "ωB97M-V": 5.91}, {"member": "2", "note": "[In with 2 Me₂amd] → [vacancy] + InF(Me₂amd)₂. With 2 Me₂amd, 1 of the surface's own F has gone to a new site, and that state's energy includes this, on which the methods can differ much. By a learned potential, the surface with 2 Me₂amd on its In atom and 2 F fewer is metastable by about 1.2 eV.", "r²SCAN+rVV10": 5.14, "HSE06-D3(BJ)": 4.99, "rev-vdW-DF2": 3.96, "RPBE": 0.31, "ωB97M-V": 5.42}, {"member": "3", "note": "[In with 3 Me₂amd] → [vacancy] + In(Me₂amd)₃. With 3 Me₂amd, the In atom has moved 6.2 Å from its site, and is already partly removed. By a learned potential, the surface with 3 Me₂amd on its In atom and 3 F fewer is metastable by about 2.4 eV.", "r²SCAN+rVV10": 3.57, "HSE06-D3(BJ)": 3.48, "rev-vdW-DF2": 2.75, "RPBE": -1.17, "ωB97M-V": 3.83}], "agreement": {"margin": 0.03, "all methods but RPBE": {"on_each_member's_sign": {"agree": 3, "disagree": 0}, "on_each_pair's_order": {"agree": 3, "disagree": 0}}, "all methods": {"on_each_member's_sign": {"agree": 2, "disagree": 1}, "on_each_pair's_order": {"agree": 3, "disagree": 0}}, "HSE06-D3(BJ) against r²SCAN+rVV10": {"on_each_member's_sign": {"agree": 3, "disagree": 0}, "on_each_pair's_order": {"agree": 3, "disagree": 0}, "mean_difference": -0.213, "mean_absolute_difference_as_percent_of_the_mean_size": 4.4, "mean_absolute_difference_in_changes_between_members_as_percent_of_their_mean_size": 14.0}, "rev-vdW-DF2 against r²SCAN+rVV10": {"on_each_member's_sign": {"agree": 3, "disagree": 0}, "on_each_pair's_order": {"agree": 3, "disagree": 0}, "mean_difference": -1.04, "mean_absolute_difference_as_percent_of_the_mean_size": 21.6, "mean_absolute_difference_in_changes_between_members_as_percent_of_their_mean_size": 16.3}, "ωB97M-V against r²SCAN+rVV10": {"on_each_member's_sign": {"agree": 3, "disagree": 0}, "on_each_pair's_order": {"agree": 3, "disagree": 0}, "mean_difference": 0.223, "mean_absolute_difference_as_percent_of_the_mean_size": 4.6, "mean_absolute_difference_in_changes_between_members_as_percent_of_their_mean_size": 6.8}, "RPBE against r²SCAN+rVV10": {"on_each_member's_sign": {"agree": 2, "disagree": 1}, "on_each_pair's_order": {"agree": 3, "disagree": 0}, "mean_difference": -4.41, "mean_absolute_difference_as_percent_of_the_mean_size": 91.2, "mean_absolute_difference_in_changes_between_members_as_percent_of_their_mean_size": 53.4}}}, {"quantity": "the energy of the whole removal from this site, in eV", "methods_and_checks": ["A model of a step in thermal atomic layer etching. Materials and reagents are varied systematically, so this pair needn't be a known or workable etch. Each value is the energy of its equation's right side less the left, so a large positive one is a very unfavourable step. What isn't in square brackets is a gas. Each gas is the one written molecule, though some would condense or form dimers, as those of Al and Ga do strongly. Plane-wave PAW DFT, with no zero-point terms. Learned potentials proposed the structures, r²SCAN+rVV10 converged them, and any other method is a single point on those. RPBE has no dispersion term, so can put a state that dispersion binds, as it does a large adsorbed molecule, far too high. This sort missed our check against the temperatures at which chlorosilanes and TiCl₄ begin to etch fluoride powders, which tests only an order. Over 17 cases, the energy of an atom's whole removal from one flat face in r²SCAN+rVV10 put 28 of 38 like pairs (74%) in the measured order, where the mark was 75% and chance gives 50%. Those cases rest on seven slabs, and no other ligand or sort of surface was tested. With two or more ligands on the atom, one search alone can miss a far lower form. "], "members": [{"member": "1", "note": "[surface] + H(Me₂amd) → [vacancy] + InF₂(Me₂amd) + HF.", "r²SCAN+rVV10": 5.88, "HSE06-D3(BJ)": 5.36, "rev-vdW-DF2": 4.83, "RPBE": 3.37, "ωB97M-V": 5.91}, {"member": "2", "note": "[surface] + 2 H(Me₂amd) → [vacancy] + InF(Me₂amd)₂ + 2 HF.", "r²SCAN+rVV10": 5.81, "HSE06-D3(BJ)": 5.25, "rev-vdW-DF2": 4.8, "RPBE": 3.55, "ωB97M-V": 5.85}, {"member": "3", "note": "[surface] + 3 H(Me₂amd) → [vacancy] + In(Me₂amd)₃ + 3 HF.", "r²SCAN+rVV10": 6.04, "HSE06-D3(BJ)": 5.45, "rev-vdW-DF2": 5.06, "RPBE": 4.09, "ωB97M-V": 6.08}], "agreement": {"margin": 0.03, "all methods but RPBE": {"on_each_member's_sign": {"agree": 3, "disagree": 0}, "on_each_pair's_order": {"agree": 2, "disagree": 0, "too_close_to_tell": 1}}, "all methods": {"on_each_member's_sign": {"agree": 3, "disagree": 0}, "on_each_pair's_order": {"agree": 2, "disagree": 1}}, "HSE06-D3(BJ) against r²SCAN+rVV10": {"on_each_member's_sign": {"agree": 3, "disagree": 0}, "on_each_pair's_order": {"agree": 3, "disagree": 0}, "mean_difference": -0.557, "mean_absolute_difference_as_percent_of_the_mean_size": 9.4, "mean_absolute_difference_in_changes_between_members_as_percent_of_their_mean_size": 30.4}, "rev-vdW-DF2 against r²SCAN+rVV10": {"on_each_member's_sign": {"agree": 3, "disagree": 0}, "on_each_pair's_order": {"agree": 2, "disagree": 0, "too_close_to_tell": 1}, "mean_difference": -1.01, "mean_absolute_difference_as_percent_of_the_mean_size": 17.1, "mean_absolute_difference_in_changes_between_members_as_percent_of_their_mean_size": 30.4}, "ωB97M-V against r²SCAN+rVV10": {"on_each_member's_sign": {"agree": 3, "disagree": 0}, "on_each_pair's_order": {"agree": 3, "disagree": 0}, "mean_difference": 0.0367, "mean_absolute_difference_as_percent_of_the_mean_size": 0.6, "mean_absolute_difference_in_changes_between_members_as_percent_of_their_mean_size": 4.3}, "RPBE against r²SCAN+rVV10": {"on_each_member's_sign": {"agree": 3, "disagree": 0}, "on_each_pair's_order": {"agree": 2, "disagree": 1}, "mean_difference": -2.24, "mean_absolute_difference_as_percent_of_the_mean_size": 37.9, "mean_absolute_difference_in_changes_between_members_as_percent_of_their_mean_size": 243.5}}}]}